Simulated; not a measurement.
{"formula": "Sr2Cu4Ge3Si", "space_group": "P-4m2", "property": "orbital make-up of the electronic states", "method": {"name": "r²SCAN, with Löwdin's projections of the states", "program": "our DFT code", "known_error": "In our tests on 61 crystals, our DFT code and VASP agreed within 0.05 eV on a centre and 1 point on a share nine times in ten, but another choice of orbitals often changes a share by 10 to 60% of itself, and typically moves a centre by 0.1 eV, or by 0.3 for an early metal's d and 0.7 for a metal's p."}, "notes": ["Our DFT code projects the states on free atoms' orbitals, made orthogonal by Löwdin's method, and our own script averages over energy, so counts and shares are approximate.", "A shell's centre is the mean energy of the middle 80% of its filled states, over all its element's atoms, and its marks are the means around their 10% and 90% points. Its count includes its share of the bonds, so a formally empty shell has one too.", "Energies are from the Fermi level, and states are counted down to −12 eV, or −17 for Ge 4s, Ge 4p and Si 3p. A shell may have gaps between its marks, so its centre is a mean and needn't be a level. Weight in a distant band can pull a mark far out, and the centre too.", "Densities of states are of both spins, and are converged to about 5%, except beside narrow peaks and in dips. Those at the Fermi level are averaged over about 0.1 eV, so beside a steep edge they take in its tail.", "The rest of the states lies in shells that aren't named, such as most elements' outer s, or in no orbital, as between the atoms. Most metals' empty p shells aren't projected on, so their neighbours' counts and shares take in part of that weight.", "The empty d shell of Sr is projected on for the shares, and not for the counts.", "The d shell of Sr is wide enough to take in part of the neighbours' states, so its weight at the Fermi level can be too high."], "structure": {"cell": {"a": 4.214, "c": 10.182}, "sites": [["Sr", "2g", 0, 0.5, 0.2481], ["Cu", "1a", 0, 0, 0], ["Cu", "1b", 0.5, 0.5, 0], ["Cu", "2g", 0, 0.5, 0.6252], ["Ge", "1c", 0.5, 0.5, 0.5], ["Ge", "2g", 0, 0.5, 0.8735], ["Si", "1d", 0, 0, 0.5]], "relaxed_in": "r²SCAN", "starting_structure": "a calculated one from the Alexandria database"}, "values": {"filled_shells": {"Cu 3d": {"electrons_per_atom": 9.7, "centre_eV": -3.4, "lower_mark_eV": -4.3, "upper_mark_eV": -2.4}, "Ge 4s": {"electrons_per_atom": 1.6, "centre_eV": -8.52, "lower_mark_eV": -10.3, "upper_mark_eV": -2.9}, "Ge 4p": {"electrons_per_atom": 3.5, "centre_eV": -2.75, "lower_mark_eV": -5.4, "upper_mark_eV": -0.5}, "Si 3p": {"electrons_per_atom": 3.2, "centre_eV": -3.1, "lower_mark_eV": -7.0, "upper_mark_eV": -0.7}}, "states_at_the_fermi_level_per_eV_per_atom": 0.38, "mean_states_per_eV_per_atom_in_ranges_from_the_fermi_level": {"−1.5 to 0 eV": 0.47, "−0.3 to 0 eV": 0.41, "0 to 0.3 eV": 0.38, "0 to 1.5 eV": 0.29}, "shares_at_the_fermi_level_percent": {"Ge 4p": 41, "Sr 4d": 18, "Cu 3d": 15, "Si 3p": 11, "Ge 4s": 4, "the rest": 11}, "states_at_the_fermi_level_per_eV_per_atom_of_its_element": {"Sr 4d": 0.35, "Cu 3d": 0.14, "Ge 4s": 0.05, "Ge 4p": 0.51, "Si 3p": 0.4}}, "ground_state": {"method": "r²SCAN", "program": "our DFT code", "energy_above_hull_meV_per_atom": 74, "magnetic_order": "none"}, "notes_on_the_results": {"notes": ["Within 1.5 eV of the Fermi level the density of states, per eV and atom and averaged over about 0.1 eV, is highest (0.56) at −1.20 eV. Within 1.5 eV of the Fermi level it is lowest (0.19) at +1.05 eV."]}, "run_times": {"this_property": ["Our DFT code, r²SCAN single point with density of states, 2 runs (10 atoms, 324 k-points, 1,792-point k-mesh for the density of states): 34 to 45 s each on 16 vCPUs (AMD EPYC).", "Of these, the runs added for the analysis of the shells (methods run: r²SCAN) used 9.1 vCPU-minutes.", "Of these, the runs added for the analysis of the Fermi level (methods run: r²SCAN) used 12 vCPU-minutes.", "A calculation may also rest on runs that weren't added for it."]}}